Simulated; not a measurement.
{"material": "amorphous Si₆₇N₂₃H₁₀ at 2.348 g/cm³", "nominal_atomic_percent": {"H": 10.0, "N": 23.0, "Si": 67.0}, "how_its_cells_were_made": "Learned potentials (NEPs) cooled 6 melts of about 109 atoms (starting temperature 3100 to 3500 K) at 6.8 to 29 K/ps, at the stated density. Of several coolings of each, the amorphous one of lowest energy was annealed by the learned potential PET-MAD. The amorphous ones were 6 from NEP89. VASP, in r²SCAN+rVV10 without spin, then relaxed each glass's atoms at 0 K. Springs hindered gas molecules from forming while it was hot. The density is an input. So fast a quench leaves far more dangling bonds than a real film has, and the composition may really crystallise or unmix.", "cell": "Number 1 of 6. One cell's values scatter about the glass's.", "atoms_in_the_cell": {"H": 11, "N": 25, "Si": 73}, "structure": {"method": "A learned potential's quench, last relaxed in r²SCAN+rVV10 by our DFT code.", "cubic_cell_side_angstrom": 11.948, "positions_angstrom": {"H": [[11.26, 0.38, 8.86], [0.9, 7.17, 3.53], [5.17, 5.94, 11.56], [11.87, 6.45, 11.36], [4.55, 7.04, 9.55], [10.73, 8.86, 9.67], [6.74, 5.09, 2.22], [7.08, 3.76, 10.04], [9.14, 7.98, 4.96], [7.7, 7.49, 7.66], [3.45, 7.04, 11.52]], "N": [[1.33, 7.58, 1.01], [8.99, 5.39, 9.3], [11.56, 5.32, 2.1], [4.21, 3.59, 9.07], [8.68, 5.89, 6.44], [3.82, 6.48, 4.88], [3.83, 7.07, 2.06], [10.94, 3.28, 4.89], [3.23, 9.5, 0.36], [8.85, 5.87, 3.5], [11.2, 6.38, 10.6], [6.43, 5.11, 4.88], [4.15, 3.95, 6.07], [11.02, 6.99, 7.84], [3.43, 5.86, 7.6], [1.59, 7.66, 6.37], [9.16, 5.77, 0.54], [10.73, 4.32, 7.11], [6.36, 4.88, 7.74], [4.37, 4.5, 3.17], [8.1, 3.25, 6.06], [1.48, 4.92, 5.65], [11.15, 6.33, 5.22], [6.15, 7.4, 3.52], [9.92, 1.54, 7.03]], "Si": [[11.88, 3.59, 1.7], [11.69, 4.71, 5.65], [6.75, 9.9, 0.8], [1.81, 8.15, 9.5], [5.93, 0.43, 10.28], [6.16, 8.95, 10.71], [5.66, 11.93, 0.65], [2.58, 8.77, 7.4], [8.17, 9.75, 9.84], [2.9, 9.85, 10.6], [3.62, 3.86, 0.48], [4.3, 1.83, 9.38], [2.38, 1.32, 10.65], [2.87, 1.96, 4.14], [5.0, 9.44, 7.29], [0.34, 11.4, 6.04], [9.8, 0.51, 2.58], [8.53, 0.51, 7.4], [1.03, 6.35, 2.3], [1.02, 0.58, 4.09], [9.98, 6.11, 2.07], [10.28, 8.51, 1.83], [4.61, 4.55, 7.66], [2.4, 3.43, 5.89], [0.46, 9.13, 1.16], [7.93, 7.09, 0.55], [0.04, 11.26, 11.78], [5.97, 1.44, 2.41], [7.36, 4.79, 6.29], [2.13, 2.62, 1.87], [7.71, 0.65, 3.7], [7.22, 5.07, 9.32], [4.76, 1.18, 5.51], [4.84, 10.39, 9.45], [1.88, 0.5, 0.87], [7.09, 8.58, 2.64], [7.39, 8.93, 7.73], [3.22, 6.43, 9.24], [5.3, 3.54, 2.01], [1.07, 3.13, 10.0], [3.36, 0.94, 7.46], [3.07, 4.34, 10.22], [7.27, 10.37, 4.33], [4.72, 4.97, 4.79], [9.86, 5.67, 7.77], [8.86, 9.16, 0.07], [10.03, 0.78, 11.84], [10.79, 9.68, 5.67], [3.54, 9.88, 3.67], [1.37, 11.38, 9.84], [1.19, 10.41, 3.06], [8.59, 10.3, 6.31], [11.25, 2.2, 3.51], [9.9, 5.27, 10.91], [3.03, 7.83, 0.74], [9.84, 3.06, 6.27], [11.01, 3.11, 11.43], [3.64, 10.87, 1.41], [10.73, 10.22, 3.37], [4.38, 7.62, 3.63], [1.42, 2.39, 7.75], [9.44, 6.53, 5.01], [7.08, 5.9, 3.46], [2.02, 11.0, 7.55], [2.56, 6.25, 6.1], [3.24, 5.42, 2.15], [7.21, 1.72, 5.82], [11.76, 7.57, 6.32], [6.31, 6.63, 10.89], [11.49, 0.99, 7.5], [5.07, 10.76, 5.26], [11.48, 7.6, 9.4], [8.28, 0.16, 9.86]]}}, "density": {"method": "It's an input.", "g_per_cm3": 2.35}, "pressure": {"method": "The static pressure at that density, in r²SCAN+rVV10 by our DFT code.", "known_error": "It was within 1.5 GPa of VASP's in 19 films. It depends on the quench, and isn't a prediction of a deposited film's stress.", "gpa": -2.4}, "thermal_conductivity": {"method": "Calculated by the harmonic theory of Allen and Feldman, in r²SCAN+rVV10 without spin, by our plane-wave PAW DFT code. That relaxed the cell's atoms again at its volume, to 0.003 eV/Å, and found its force constants by perturbation theory, at 500 eV and the k-point (¼, ¼, ¼). They were interpolated to 4×4×4 wavevectors, with the long-ranged forces of the Born charges. A mode's diffusivity sums its couplings to the others by the heat flux, and we gave that sum's delta function a Gaussian's standard deviation of 1.3 meV, which is four spacings of the lower half of the modes. The modes have Bose–Einstein statistics, and the structure is frozen at every temperature. Anharmonicity, the long free paths of sound waves, any electrons' heat and a film's interfaces are left out.", "known_error": "It failed its check, and can read far too low. For 17 films of silicon nitride, silicon and carbon at room temperature, it gave a median 0.7 of the measured value, and 0.4 to 1.0 for eight in ten. It told them apart no better than one constant does. Hydrogenated silicon came out at a third of the measured value, and a bulk diamond-like carbon at under a tenth. Three carbon films read 0.8 to 1.5 at room temperature, and 0.4 to 0.9 at 100 K.", "cautions": ["Some of these results are doubtful; see the notes after them."], "at_300_k_w_per_m_k": 0.746, "along_x_y_and_z_at_300_k_w_per_m_k": [0.836, 0.668, 0.733], "by_temperature_w_per_m_k": {"100 K": 0.395, "150 K": 0.546, "200 K": 0.642, "250 K": 0.704, "300 K": 0.746, "400 K": 0.796, "500 K": 0.824, "600 K": 0.84}, "notes_on_the_results": {"cautions": ["In this cell, halving or doubling the Gaussian changes the value at 100 K by 17%."]}}, "dielectric_response": {"method": "Perturbation theory in r²SCAN+rVV10 by our DFT code, on a shifted 2×2×2 mesh, with the ions' part from the harmonic modes at Γ. One soft mode can dominate that part in a cell.", "known_error": "These weren't checked against measurements, and defect levels in a quenched cell's gap can inflate them. In 16 cells the electronic constant was a median 7% above that of a method in VASP, and the static one 11%.", "electronic_dielectric_constant": 11.7, "static_dielectric_constant": 14.4, "mean_born_charges_e": {"H": -0.57, "N": -3.18, "Si": 1.17}}, "run_times": ["r²SCAN+rVV10 relaxation, perturbation theory with a field and Allen–Feldman sums in our DFT code (109 atoms): 926 s on 16 vCPUs (AMD EPYC)."]}